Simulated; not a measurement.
{"material": "amorphous Y₃₆Zr₃₅La₂₉ oxide", "nominal_atomic_percent": {"La": 10.84, "O": 62.62, "Y": 13.46, "Zr": 13.08}, "how_its_cells_were_made": "The learned potential PET-MAD-S 1.6 cooled 6 melts of about 99 atoms (starting temperature 4100 to 4500 K) at 90 to 290 K/ps, with its pressure corrected to DFT's, to 45% of their starting temperature, and then to 300 K in a few ps. VASP, in r²SCAN+rVV10 without spin, then relaxed each glass's atoms and volume at 0 K. Springs kept the hot anions from pairing. So fast a quench leaves more disorder than a real glass has, and the composition may really crystallise or unmix.", "cell": "Number 4 of 6. One cell's values scatter about the glass's.", "atoms_in_the_cell": {"La": 11, "O": 62, "Y": 13, "Zr": 13}, "structure": {"method": "A learned potential's quench, last relaxed in r²SCAN+rVV10 by our DFT code.", "cubic_cell_side_angstrom": 11.269, "positions_angstrom": {"La": [[7.73, 6.13, 10.22], [4.64, 2.95, 5.51], [7.48, 7.83, 2.43], [3.12, 9.18, 2.39], [7.81, 5.67, 6.29], [5.21, 2.63, 2.4], [10.95, 6.88, 0.82], [0.2, 0.99, 10.75], [10.69, 7.79, 8.35], [8.67, 10.11, 10.2], [10.86, 11.27, 6.99]], "O": [[0.48, 5.55, 5.23], [1.18, 3.27, 7.28], [1.42, 7.92, 3.91], [5.98, 7.11, 0.31], [6.16, 1.15, 0.8], [3.34, 6.98, 1.74], [8.66, 5.82, 1.25], [6.19, 5.67, 2.7], [9.64, 2.11, 6.34], [1.25, 10.72, 2.16], [1.76, 0.35, 7.49], [2.53, 3.87, 4.87], [2.84, 10.15, 4.53], [3.66, 5.04, 10.79], [8.93, 0.78, 3.69], [8.62, 6.29, 4.06], [5.36, 9.86, 3.12], [3.87, 6.17, 8.13], [9.57, 4.64, 8.23], [3.6, 4.34, 2.26], [6.8, 10.68, 6.34], [0.8, 2.23, 1.52], [1.01, 5.89, 8.22], [7.74, 2.83, 2.07], [7.38, 3.74, 9.52], [3.33, 6.73, 5.38], [9.48, 3.53, 3.98], [3.38, 1.72, 1.19], [11.13, 10.43, 9.37], [0.39, 1.46, 4.07], [4.34, 1.07, 6.83], [9.5, 2.76, 0.09], [0.76, 5.25, 2.11], [9.39, 7.72, 10.3], [6.66, 8.27, 9.19], [3.71, 1.4, 3.91], [6.01, 4.07, 0.34], [3.94, 8.38, 9.47], [10.56, 2.1, 8.86], [7.11, 2.45, 6.92], [6.92, 3.91, 4.64], [8.04, 9.5, 3.89], [1.69, 2.87, 9.87], [2.61, 0.43, 9.92], [7.95, 1.19, 9.48], [6.31, 1.24, 4.19], [10.07, 8.24, 2.49], [7.18, 9.54, 0.74], [9.05, 9.82, 7.78], [6.7, 7.75, 6.22], [1.12, 8.14, 10.28], [1.23, 8.78, 7.21], [4.7, 2.03, 9.43], [6.4, 5.8, 8.15], [9.64, 0.07, 1.13], [4.19, 9.11, 6.72], [5.73, 10.77, 9.81], [9.37, 7.37, 6.45], [3.81, 3.61, 7.53], [10.31, 9.64, 5.26], [0.65, 5.18, 10.64], [4.02, 10.06, 0.42]], "Y": [[2.41, 5.21, 6.7], [10.41, 10.31, 3.13], [2.12, 9.78, 9.03], [1.96, 3.91, 0.7], [2.28, 5.76, 3.56], [10.59, 7.3, 4.55], [4.85, 10.83, 5.08], [0.19, 3.36, 5.24], [6.15, 0.67, 8.03], [5.08, 4.26, 9.21], [7.15, 11.09, 2.53], [9.95, 2.16, 2.22], [2.49, 6.58, 9.8]], "Zr": [[8.73, 2.72, 8.25], [4.8, 5.67, 1.2], [2.75, 1.88, 8.26], [2.49, 8.56, 5.66], [0.23, 4.08, 8.95], [7.54, 2.56, 11.2], [8.06, 2.16, 4.94], [1.97, 1.15, 2.89], [5.26, 7.65, 7.78], [4.35, 0.68, 10.99], [8.01, 4.75, 2.9], [5.49, 8.98, 10.75], [8.18, 9.22, 5.99]]}}, "density": {"method": "The volume that VASP's r²SCAN+rVV10 gave after the learned potential's quench.", "known_error": "It was 4% from the measured density (root mean square) in 45 oxide glasses and dense films.", "g_per_cm3": 5.64}, "thermal_conductivity": {"method": "Calculated by the harmonic theory of Allen and Feldman, in r²SCAN+rVV10 without spin, by our plane-wave PAW DFT code. That relaxed the cell's atoms again at its volume, to 0.003 eV/Å, and found its force constants by perturbation theory, at 500 eV and Γ. They were interpolated to 4×4×4 wavevectors, with the long-ranged forces of the Born charges. A mode's diffusivity sums its couplings to the others by the heat flux, and we gave that sum's delta function a Gaussian's standard deviation of 1 meV, which is four spacings of the lower half of the modes. The modes have Bose–Einstein statistics, and the structure is frozen at every temperature. Anharmonicity, the long free paths of sound waves, any electrons' heat and a film's interfaces are left out.", "known_error": "It usually reads low, and it failed its check on films. For about 55 bulk oxide glasses at room temperature, it gave a median 0.8 of the measured value, and 0.65 to 1.1 for eight in ten. About a quarter of those were measured as diffusivities, which we multiplied by our own heat capacities. For 19 oxide and nitride films the median was 0.8 too, but that range was 0.5 to 1.6, and it predicted the changes between one laboratory's films no better than assuming none. In–Zn and In–Ga–Zn oxides read 0.45 to 0.75, and no oxide of Hf or Zr could be checked. Other temperatures are nearly unchecked, and the cold values can be much lower still, as Si₃N₄'s was at 100 K.", "cautions": ["Some of these results are doubtful; see the notes after them."], "at_300_k_w_per_m_k": 0.85, "along_x_y_and_z_at_300_k_w_per_m_k": [0.845, 0.863, 0.841], "by_temperature_w_per_m_k": {"100 K": 0.441, "150 K": 0.609, "200 K": 0.723, "250 K": 0.799, "300 K": 0.85, "400 K": 0.91, "500 K": 0.942, "600 K": 0.96}, "notes_on_the_results": {"cautions": ["In this cell, the Bragg reflections are near or over our limit for a glass, so there may be some crystalline order."]}}, "dielectric_response": {"method": "Perturbation theory in r²SCAN+rVV10 by our DFT code, on a shifted 2×2×2 mesh, with the ions' part from the harmonic modes at Γ. One soft mode can dominate that part in a cell.", "known_error": "These weren't themselves checked against measurements. In 356 oxide cells both constants were a median 2% above those of a method in VASP, whose static constant erred by about 25% against measured oxides. That one was 1.6 to 1.8 times too high for five of nine films with much La or Zr, and only 0.4 to 0.6 of the four highest measured constants, those of Nb₂O₅, SrTa₂O₆, LaLuO₃ and a bismuth borate.", "electronic_dielectric_constant": 4.28, "static_dielectric_constant": 21.6, "mean_born_charges_e": {"La": 4.17, "O": -2.55, "Y": 3.77, "Zr": 4.85}}, "notes_on_the_results": {"remarks": ["1 of the 6 melts showed Bragg peaks at first, and ended amorphous only when cooled again, faster."]}, "run_times": ["r²SCAN+rVV10 relaxation, perturbation theory with a field and Allen–Feldman sums in our DFT code (99 atoms): 692 s on 16 vCPUs (AMD EPYC)."]}